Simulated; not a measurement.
{"material": "amorphous SiZrO₄ on InP", "family": "amorphous insulators on silicon, germanium and other cubic channels", "design": {"channel": "InP", "host": "Si", "guest": "Zr", "share": 0.5, "nitrogen": 0}, "what": "one cell of amorphous SiZrO₄", "formula": "Zr18O72Si18", "method": "Quenched from the melt with the learned potential PET-MAD, which also gave the vibrations, and relaxed with its cell in r²SCAN (our DFT code). The gap with vibrations is from one snapshot, so its difference from the gap at rest is noisy. A gap is at Γ. It passes over one filled level for every 20 anions, and up to as many empty ones that are spread over fewer than ten atoms. The optical permittivity is from r²SCAN in VASP.", "check_against_measurements": {"summary": "This method failed its check, against internal photoemission from one group on 12 channels and photoemission from seven groups on silicon. Between channels, a change in the insulator's conduction edge over the channel's valence edge was 0.68 eV off (root mean square), where 0.5 was allowed and predicting no change gives 0.70. A change of insulator was 0.69 eV off for electrons, against 0.64, and 0.87 for holes, against 0.92. Without silica, both were about twice as far off as predicting no change. Against internal photoemission, the conduction edges of insulators other than silica lay 0.5 eV too low on silicon, on average, and 0.5 eV too high on germanium. Barriers for holes were 0.7 eV too high on average, and Al₂O₃'s and HfO₂'s on silicon 0.9 to 2.3 eV too high. Nine of the alloy channels weren't compared, SiGe among them. The channel's gap, which the barrier for electrons subtracts, is unchecked, as are the density, the permittivity and the bonds.", "properties": {}}, "caveats": ["By our own rule, a cell is partly crystallised if its cations' strongest Bragg peak is over half a perfect crystal's. Glassy ones have 0.15 to 0.4 of it, and some lie between.", "The hybrid's gaps of these glasses can miss those of real films by about 2 eV either way. Silica's is 9.9 eV against a measured 8.9 (Afanas'ev and Stesmans, 2000)."], "quench_ps": 13.8, "partly_crystallised": false, "density_g_cm3": 3.201, "optical_permittivity_zz": 2.848, "gap_ev": {"r2scan": 4.648, "hse06": 5.776, "dielectric_dependent_pbe0": 7.546, "dielectric_dependent_pbe0_with_vibrations": 7.42}, "cations": {"Si": {"anions_around": 4.0, "median_bond_angstrom": 1.622}, "Zr": {"anions_around": 5.611, "median_bond_angstrom": 2.083}}, "largest_force_left_ev_angstrom": 0.029, "structure_from_learned_potential": {"lattice_angstrom": [[11.956, 0.0, 0.0], [0.0, 11.956, 0.0], [0.0, 0.0, 11.956]], "sites_fractional": [["O", 0.9227, 0.4114, 0.2987], ["O", 0.6936, 0.9652, 0.2025], ["Si", 0.8261, 0.1162, 0.9398], ["O", 0.2535, 0.1714, 0.1218], ["O", 0.3901, 0.1575, 0.721], ["O", 0.6403, 0.6394, 0.9573], ["O", 0.2671, 0.9031, 0.0655], ["O", 0.9213, 0.0772, 0.0374], ["O", 0.8492, 0.1445, 0.2793], ["Zr", 0.6837, 0.3602, 0.7138], ["O", 0.5911, 0.0978, 0.3794], ["Zr", 0.8805, 0.8711, 0.8207], ["O", 0.8456, 0.8568, 0.9984], ["O", 0.1015, 0.1441, 0.3153], ["O", 0.8881, 0.0553, 0.5903], ["O", 0.8564, 0.7166, 0.5365], ["O", 0.0403, 0.5219, 0.1527], ["O", 0.9702, 0.238, 0.7024], ["Zr", 0.785, 0.3815, 0.9851], ["O", 0.8043, 0.8998, 0.4173], ["O", 0.0665, 0.6882, 0.5322], ["O", 0.4128, 0.3177, 0.0192], ["Zr", 0.186, 0.5292, 0.8332], ["Si", 0.0928, 0.6142, 0.0698], ["Zr", 0.3411, 0.0144, 0.172], ["Si", 0.2716, 0.1299, 0.7795], ["O", 0.7581, 0.2241, 0.6647], ["O", 0.8504, 0.244, 0.9083], ["Zr", 0.7382, 0.0406, 0.338], ["O", 0.6212, 0.7928, 0.0875], ["Zr", 0.9934, 0.894, 0.0575], ["Zr", 0.1622, 0.8605, 0.7651], ["Zr", 0.5804, 0.2258, 0.998], ["Si", 0.4886, 0.1877, 0.3833], ["Si", 0.0934, 0.2939, 0.7038], ["O", 0.175, 0.1858, 0.7044], ["O", 0.1216, 0.3779, 0.8042], ["O", 0.9516, 0.6038, 0.7071], ["O", 0.9063, 0.3253, 0.1002], ["Si", 0.7387, 0.7304, 0.6211], ["O", 0.6692, 0.3168, 0.0919], ["O", 0.6418, 0.6914, 0.5335], ["Zr", 0.3108, 0.7582, 0.0002], ["Si", 0.6414, 0.5524, 0.486], ["O", 0.461, 0.7926, 0.9262], ["O", 0.2193, 0.7349, 0.8605], ["O", 0.8205, 0.7274, 0.2054], ["Si", 0.8411, 0.592, 0.789], ["Si", 0.5407, 0.7159, 0.0028], ["O", 0.547, 0.3077, 0.3535], ["Si", 0.9564, 0.6235, 0.5731], ["O", 0.385, 0.1626, 0.2956], ["O", 0.0011, 0.8643, 0.6896], ["Si", 0.3375, 0.2032, 0.018], ["O", 0.6376, 0.331, 0.8786], ["O", 0.8944, 0.2444, 0.4951], ["O", 0.6109, 0.7926, 0.3078], ["O", 0.2335, 0.9695, 0.293], ["Zr", 0.7843, 0.6882, 0.0419], ["Zr", 0.9741, 0.1633, 0.179], ["O", 0.0352, 0.7368, 0.0895], ["O", 0.0782, 0.3028, 0.189], ["O", 0.2292, 0.7894, 0.6277], ["O", 0.539, 0.3061, 0.6697], ["O", 0.4738, 0.9221, 0.1945], ["O", 0.5209, 0.5143, 0.4369], ["Zr", 0.7565, 0.7318, 0.3509], ["Si", 0.9845, 0.4039, 0.1804], ["O", 0.1451, 0.3746, 0.3874], ["O", 0.0485, 0.9496, 0.4266], ["O", 0.4781, 0.4724, 0.2159], ["O", 0.438, 0.1108, 0.0383], ["O", 0.2009, 0.5678, 0.6648], ["Zr", 0.9835, 0.3716, 0.4453], ["O", 0.2641, 0.6078, 0.4741], ["Si", 0.5964, 0.8702, 0.1983], ["Si", 0.1991, 0.6708, 0.5733], ["O", 0.336, 0.3515, 0.6166], ["Si", 0.4256, 0.2506, 0.6277], ["O", 0.442, 0.6529, 0.074], ["Si", 0.8781, 0.1887, 0.6172], ["O", 0.3212, 0.5121, 0.9177], ["O", 0.438, 0.1866, 0.5091], ["O", 0.8079, 0.4655, 0.8196], ["O", 0.2281, 0.6294, 0.0901], ["Zr", 0.2483, 0.4411, 0.5112], ["O", 0.2612, 0.4043, 0.167], ["O", 0.7258, 0.5718, 0.3823], ["Zr", 0.3707, 0.4863, 0.0826], ["O", 0.0401, 0.8938, 0.8974], ["O", 0.8452, 0.0277, 0.8374], ["O", 0.9304, 0.5114, 0.5106], ["O", 0.8615, 0.6922, 0.8783], ["O", 0.3508, 0.3874, 0.379], ["O", 0.2479, 0.997, 0.7851], ["O", 0.7705, 0.8502, 0.6737], ["Si", 0.4787, 0.4256, 0.3407], ["O", 0.2695, 0.1848, 0.9034], ["O", 0.0283, 0.985, 0.2046], ["Si", 0.108, 0.0071, 0.3185], ["O", 0.735, 0.6388, 0.7176], ["O", 0.6833, 0.4711, 0.5837], ["O", 0.6961, 0.1059, 0.9794], ["Zr", 0.2366, 0.2828, 0.2704], ["O", 0.1032, 0.3642, 0.5866], ["O", 0.825, 0.5326, 0.0494], ["Zr", 0.9313, 0.9103, 0.5374], ["O", 0.0704, 0.5714, 0.9437]]}, "structure_after_r2scan": {"lattice_angstrom": [[12.092, -0.155, -0.11], [-0.155, 11.67, 0.081], [-0.11, 0.081, 12.134]], "sites_fractional": [["O", 0.9295, 0.4106, 0.3004], ["O", 0.6783, 0.9727, 0.213], ["Si", 0.8286, 0.1156, 0.9394], ["O", 0.2556, 0.1704, 0.1235], ["O", 0.387, 0.1596, 0.7214], ["O", 0.6354, 0.6658, 0.941], ["O", 0.2538, 0.9089, 0.0693], ["O", 0.9251, 0.0791, 0.0359], ["O", 0.849, 0.1414, 0.2788], ["Zr", 0.6865, 0.3564, 0.7163], ["O", 0.5873, 0.0974, 0.3875], ["Zr", 0.8877, 0.8731, 0.8168], ["O", 0.8567, 0.8597, 0.9949], ["O", 0.1007, 0.1433, 0.3152], ["O", 0.8838, 0.05, 0.5894], ["O", 0.8607, 0.7115, 0.5373], ["O", 0.0403, 0.528, 0.1541], ["O", 0.9692, 0.234, 0.6983], ["Zr", 0.7836, 0.3803, 0.9872], ["O", 0.8005, 0.8966, 0.4157], ["O", 0.0675, 0.6891, 0.5362], ["O", 0.4182, 0.3195, 0.0258], ["Zr", 0.1853, 0.5306, 0.8337], ["Si", 0.0974, 0.6148, 0.0666], ["Zr", 0.3359, 0.012, 0.1818], ["Si", 0.2741, 0.1308, 0.7852], ["O", 0.7571, 0.2182, 0.6676], ["O", 0.8528, 0.2474, 0.9089], ["Zr", 0.7339, 0.0443, 0.3458], ["O", 0.6175, 0.8029, 0.0871], ["Zr", 0.0058, 0.8996, 0.0516], ["Zr", 0.1631, 0.8611, 0.7632], ["Zr", 0.5826, 0.2153, 0.9986], ["Si", 0.4856, 0.1861, 0.388], ["Si", 0.0931, 0.2894, 0.7023], ["O", 0.172, 0.1794, 0.7131], ["O", 0.1185, 0.3773, 0.7995], ["O", 0.9543, 0.6025, 0.7098], ["O", 0.9027, 0.3279, 0.105], ["Si", 0.7445, 0.7269, 0.6169], ["O", 0.6702, 0.309, 0.0924], ["O", 0.6479, 0.6886, 0.5298], ["Zr", 0.3084, 0.769, 0.0001], ["Si", 0.645, 0.5479, 0.4849], ["O", 0.4544, 0.8177, 0.9302], ["O", 0.2182, 0.7345, 0.8615], ["O", 0.814, 0.7311, 0.1984], ["Si", 0.8444, 0.5913, 0.7885], ["Si", 0.5374, 0.7337, 0.9952], ["O", 0.5419, 0.3096, 0.3531], ["Si", 0.9595, 0.6196, 0.5768], ["O", 0.3816, 0.1578, 0.3015], ["O", 0.0045, 0.865, 0.6868], ["Si", 0.3408, 0.2028, 0.0234], ["O", 0.6393, 0.3245, 0.8804], ["O", 0.8848, 0.2422, 0.4948], ["O", 0.6074, 0.7805, 0.3032], ["O", 0.2273, 0.9626, 0.2974], ["Zr", 0.7776, 0.699, 0.0354], ["Zr", 0.9712, 0.1617, 0.1801], ["O", 0.0462, 0.7411, 0.083], ["O", 0.0782, 0.3042, 0.1867], ["O", 0.2316, 0.7945, 0.629], ["O", 0.5408, 0.3057, 0.6713], ["O", 0.4626, 0.9106, 0.1969], ["O", 0.5222, 0.5158, 0.4371], ["Zr", 0.7554, 0.7295, 0.3432], ["Si", 0.9859, 0.4057, 0.1824], ["O", 0.1458, 0.3729, 0.3861], ["O", 0.0432, 0.9463, 0.4254], ["O", 0.4756, 0.481, 0.2179], ["O", 0.4369, 0.1072, 0.0463], ["O", 0.2015, 0.5679, 0.6658], ["Zr", 0.986, 0.3654, 0.4457], ["O", 0.2612, 0.6126, 0.4759], ["Si", 0.5875, 0.8683, 0.2013], ["Si", 0.1994, 0.6735, 0.575], ["O", 0.3404, 0.3554, 0.6141], ["Si", 0.4263, 0.2521, 0.6278], ["O", 0.4427, 0.6582, 0.0611], ["Si", 0.8731, 0.1852, 0.6166], ["O", 0.3178, 0.5059, 0.9173], ["O", 0.4366, 0.1867, 0.5117], ["O", 0.8094, 0.4624, 0.8217], ["O", 0.2319, 0.6307, 0.0863], ["Zr", 0.2496, 0.4414, 0.5087], ["O", 0.2627, 0.4052, 0.165], ["O", 0.7279, 0.5663, 0.3825], ["Zr", 0.3722, 0.4878, 0.0804], ["O", 0.045, 0.8994, 0.8909], ["O", 0.8471, 0.0299, 0.8366], ["O", 0.9359, 0.5027, 0.5176], ["O", 0.8622, 0.6948, 0.8748], ["O", 0.3489, 0.3898, 0.3773], ["O", 0.2566, 0.9935, 0.7953], ["O", 0.7798, 0.849, 0.6675], ["Si", 0.476, 0.4295, 0.3402], ["O", 0.2773, 0.1871, 0.9065], ["O", 0.027, 0.9826, 0.2042], ["Si", 0.1044, 0.0028, 0.3188], ["O", 0.7402, 0.6328, 0.7128], ["O", 0.6871, 0.464, 0.5812], ["O", 0.7008, 0.1001, 0.9792], ["Zr", 0.2346, 0.2841, 0.2707], ["O", 0.1087, 0.3543, 0.5827], ["O", 0.813, 0.5391, 0.0433], ["Zr", 0.9297, 0.9051, 0.5365], ["O", 0.0719, 0.5662, 0.9448]]}, "run_times": ["r²SCAN and HSE06 on the channel's crystal in our DFT code (8 atoms): 28 s on 16 vCPUs (AMD EPYC).", "melt, quench and vibrations of the glass with PET-MAD, 6 runs (108 atoms): 3,154 to 3,234 s each on 4 vCPUs (AMD EPYC).", "r²SCAN relaxation of the glass in our DFT code, 6 runs (108 atoms): 109 to 678 s each on 16 vCPUs (AMD EPYC, Intel Xeon).", "levels of the glass in our DFT code, once with HSE06 and twice with dielectric-dependent PBE0, 6 runs (108 atoms): 219 to 726 s each on 16 vCPUs (AMD EPYC, Intel Xeon).", "melt and quench of the insulator on the channel with PET-MAD, 10 runs (250 atoms): 702 to 1,395 s each on 16 vCPUs (AMD EPYC, Intel Xeon).", "r²SCAN relaxation of the stack in our DFT code, 10 runs (250 atoms): 202 to 518 s each on 16 vCPUs (AMD EPYC, Intel Xeon)."]}